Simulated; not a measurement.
{"formula": "VPt12In3", "space_group": "P4/mmm", "property": "relaxed structure and formation energy", "method": {"name": "r²SCAN", "program": "our DFT code", "known_error": "On magnetic metals in our tests, it missed measured formation enthalpies by 0.08 eV per atom and volumes by 2% on average. Its competing phases and elements may have used any of our builds. Put on one zero, their energies agreed within 0.13 meV per atom in nine of ten, but about one magnetic run in fifty ended in another state."}, "notes": ["A learned potential took the relaxation's first steps, and DFT finished it. No distortion of lower symmetry was looked for, except any that an order of spins or orbitals brings, so the crystal may be unstable against one.", "The values with spin–orbit coupling rest on a further run, with no atom moved and the spins started along c. All the others leave it out. In our tests on six compounds, our DFT code and VASP differed by 0.01 eV per atom on average in the coupling's effect on the formation energy.", "The hull is built from a list of measured and predicted phases of these elements, in the same method. Most of those were relaxed by a learned potential and then loosely by DFT, which in a few left the potential's cell as it was.", "In our tests the cohesive energies of 22 transition metals missed by 0.4 eV per atom on average, and a compound carries its elements' errors in proportion.", "The states at the Fermi level are averaged over about 0.1 eV.", "A label such as Pt1 counts that element's sites, in the structure's order.", "The formation energy is relative to bcc V, fcc Pt and tetragonal In.", "Our list of phases has no other structure of this formula, so none was compared.", "r²SCAN can give a metal moments that are too large, or that the real one lacks, and can choose the wrong order."], "caution": "Some of these results are doubtful; see the notes after them.", "values": {"formation_energy_eV_per_atom": -0.475, "energy_above_hull_meV_per_atom": 0, "cohesive_energy_eV_per_atom": 5.48, "band_gap_eV": 0.0, "states_at_fermi_level_per_eV_per_atom": 0.72, "unenhanced_sommerfeld_coefficient_mJ_per_K2_per_mol_of_atoms": 1.69, "density_g_per_cm3": 17.97, "volume_Å3_per_atom": 15.8, "magnetic_order": "ferromagnetic", "kind_of_order_is_decided_in_this_method": false, "net_moment_μB_per_formula_unit": 0.85, "formation_energy_with_spin_orbit_eV_per_atom": -0.446, "band_gap_with_spin_orbit_eV": 0.0, "states_at_fermi_level_with_spin_orbit_per_eV_per_atom": 0.64, "dimensions_of_bonding": 3, "is_polar": false, "nearest_neighbours_Å": {"Pt–Pt": 2.72, "V–Pt": 2.72, "Pt–In": 2.82}, "neighbours": {"V": "12 Pt (8 at 2.72 and 4 at 2.82 Å) [cuboctahedron]", "Pt1": "8 Pt at 2.72 Å and 4 V at 2.82 Å [cuboctahedron]", "Pt2, Pt3 and Pt5": "4 In at 2.82 to 2.84 Å and 8 Pt at 2.82 to 2.86 Å [cuboctahedron]", "Pt4": "2 V at 2.72 Å, 8 Pt (2 at 2.72, 4 at 2.82 and 2 at 2.85 Å) and 2 In at 2.89 Å [cuboctahedron]", "In1 and In2": "12 Pt at 2.82 to 2.89 Å [cuboctahedron]"}, "shortest_distances_of_other_pairs_Å": {"V–In": 3.95, "V–V": 3.98, "In–In": 3.98}, "lowest_mixture_of_other_formulas": [{"formula": "VPt9In2", "space_group": "P4/mmm", "share_of_atoms": 0.75, "formation_energy_eV_per_atom": -0.489, "structure_is_from": "Alexandria"}, {"formula": "Pt3In", "space_group": "Pm-3m", "share_of_atoms": 0.25, "formation_energy_eV_per_atom": -0.433, "structure_is_from": "the Materials Project"}], "energy_above_that_mixture_meV_per_atom": 0}, "structure": {"cell": {"a": 3.982, "c": 15.951}, "sites": [["V", "1a", 0, 0, 0], ["Pt", "1c", 0.5, 0.5, 0], ["Pt", "1d", 0.5, 0.5, 0.5], ["Pt", "2h", 0.5, 0.5, 0.2447], ["Pt", "4i", 0, 0.5, 0.1166], ["Pt", "4i", 0, 0.5, 0.3731], ["In", "1b", 0, 0, 0.5], ["In", "2g", 0, 0, 0.2478]], "relaxed_in": "r²SCAN", "before_relaxation": {"source": "a calculated one from the Alexandria database", "space_group": "P4/mmm", "cell": {"a": 4.013, "c": 16.07}, "sites": [["V", "1a", 0, 0, 0], ["Pt", "1c", 0.5, 0.5, 0], ["Pt", "1d", 0.5, 0.5, 0.5], ["Pt", "2h", 0.5, 0.5, 0.2439], ["Pt", "4i", 0, 0.5, 0.1152], ["Pt", "4i", 0, 0.5, 0.373], ["In", "1b", 0, 0, 0.5], ["In", "2g", 0, 0, 0.2479]]}}, "notes_on_the_results": {"notes": ["The relaxed crystal is itself among the listed phases, one from Alexandria.", "The magnetic order is undecided, since the lowest states are too close to rank with confidence."]}, "run_times": {"relaxation_and_ground_state": ["The learned potential PET-OMat, first guess at the structure, which DFT may not use (16 atoms): 8 s on 4 vCPUs (AMD EPYC).", "Our DFT code, r²SCAN single point, 12 runs: from 13 s (16 atoms, 32 k-points, spin-polarised) to 9.6 min (32 atoms, 128 k-points, spin-polarised, light settings) on 4 vCPUs, summing to 26 min.", "Our DFT code, r²SCAN single point, 2 runs (spin-polarised): 4 s (64 atoms, 49 k-points, light settings) and 6 s (32 atoms, 576 k-points) on one H100 GPU.", "Our DFT code, r²SCAN single point (64 atoms, 288 k-points, spin-polarised): 4.1 min on 16 vCPUs (AMD EPYC).", "Our DFT code, r²SCAN relaxation (16 atoms, 196 k-points, spin-polarised, 5 steps): 59 s on 4 vCPUs (Intel Xeon 6975P-C).", "Our DFT code, r²SCAN relaxation (64 atoms, 49 k-points, spin-polarised, 4 steps): 2.4 min on 16 vCPUs (AMD EPYC).", "Our DFT code, r²SCAN single point with band energies (16 atoms, 1,152 k-points, bands at 111 k-points, spin-polarised): 2.8 min on 4 vCPUs (Intel Xeon 6975P-C).", "Our DFT code, r²SCAN single point with density of states (16 atoms, 98 k-points, 784-point k-mesh for the density of states, spin-polarised): 75 s on 4 vCPUs (Intel Xeon 6975P-C).", "Our DFT code, r²SCAN+SOC single point with density of states (16 atoms, 98 k-points, 784-point k-mesh for the density of states): 5.3 min on 16 vCPUs (AMD EPYC).", "Together these used 5.2 vCPU-hours and 11 s of an H100."]}}